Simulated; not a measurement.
{"formula": "KLaPdO3", "space_group": "C2/m", "property": "electric field gradients and quadrupole couplings", "method": {"name": "r²SCAN", "program": "dft", "known_error": "In our tests on 74 crystals, 83 quadrupole couplings of various elements lay typically 10% from the measured ones, and within 25% four times in five, though small ones can be far off."}, "notes": ["The gradients are for atoms at rest. Vzz is the tensor's principal value of largest size. A coupling is the size of eQVzz/h, for the isotope's tabulated quadrupole moment Q (Stone, IAEA, INDC(NDS)-0833, 2021). A site's number counts its element's sites in the structure's order."], "caution": "Some of these results are doubtful; see the notes after them.", "values": {"sites": {"K": {"Vzz_1e21_V_per_m2": -0.94, "asymmetry": 0.08, "isotope": "39K", "quadrupole_coupling_size_MHz": 1.37, "highest_NQR_line_MHz": 0.683}, "La": {"Vzz_1e21_V_per_m2": 5.47, "asymmetry": 0.96, "Vzz_axis": "at 78° to its shortest bond (to O)", "isotope": "139La", "quadrupole_coupling_size_MHz": 27.3, "highest_NQR_line_MHz": 5.26}, "Pd": {"Vzz_1e21_V_per_m2": null}, "O1": {"Vzz_1e21_V_per_m2": 14.0, "asymmetry": 0.29, "isotope": "17O", "quadrupole_coupling_size_MHz": 8.69, "highest_NQR_line_MHz": 2.56}, "O2": {"Vzz_1e21_V_per_m2": 7.54, "asymmetry": 0.06, "isotope": "17O", "quadrupole_coupling_size_MHz": 4.67, "highest_NQR_line_MHz": 1.4}, "O3": {"Vzz_1e21_V_per_m2": 10.4, "asymmetry": 0.13, "isotope": "17O", "quadrupole_coupling_size_MHz": 6.41, "highest_NQR_line_MHz": 1.92}}}, "structure": {"cell": {"a": 13.437, "b": 3.987, "c": 7.455, "beta": 105.69}, "sites": [["K", "4i", 0.1415, 0, 0.0654], ["La", "4i", 0.1504, 0, 0.5843], ["Pd", "4i", 0.4935, 0, 0.728], ["O", "4i", 0.0069, 0, 0.3028], ["O", "4i", 0.3338, 0, 0.6375], ["O", "4i", 0.3492, 0, 0.2132]], "relaxed_in": "r²SCAN", "starting_structure": "a measured one from the Crystallography Open Database"}, "ground_state": {"method": "r²SCAN", "program": "dft", "energy_above_hull_meV_per_atom": 0, "magnetic_order": "none"}, "notes_on_the_results": {"notes": ["In 10²¹ V/m², Vzz comes out as −8.0 (asymmetry 0.49) at Pd. That isn't given as a value, since it's what is left of large parts that cancel, on which our codes have disagreed.", "Where the asymmetry is near 1, Vzz's sign and axis say little.", "The remaining notes are on the crystal's structure and ground state.", "In our tests on compounds of Rh, Ir, Pd, Pt or Au with oxygen or a halogen, so narrow a gap in r²SCAN was typically 45 to 65% narrower than HSE06's, which may itself be too wide."]}, "run_times": {"this_property": ["r²SCAN single point with electric field gradients (12 atoms, 225 k-points): 13 s on 4 vCPUs (AMD EPYC)."]}}